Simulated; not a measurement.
{"formula": "Ba3Pd4As4", "space_group": "C2/m", "property": "electric field gradients and quadrupole couplings", "method": {"name": "r²SCAN", "program": "dft", "known_error": "In our tests on 74 crystals, 83 quadrupole couplings of various elements lay typically 10% from the measured ones, and within 25% four times in five, though small ones can be far off."}, "notes": ["The gradients are for atoms at rest. Vzz is the tensor's principal value of largest size. A coupling is the size of eQVzz/h, for the isotope's tabulated quadrupole moment Q (Stone, IAEA, INDC(NDS)-0833, 2021). A site's number counts its element's sites in the structure's order."], "caution": "Some of these results are doubtful; see the notes after them.", "values": {"sites": {"Ba1": {"Vzz_1e21_V_per_m2": -4.65, "asymmetry": 0.18, "isotope": "137Ba", "quadrupole_coupling_size_MHz": 26.5, "highest_NQR_line_MHz": 13.3}, "Ba2": {"Vzz_1e21_V_per_m2": 4.18, "asymmetry": 0.66, "isotope": "137Ba", "quadrupole_coupling_size_MHz": 23.8, "highest_NQR_line_MHz": 12.8}, "Pd1": {"Vzz_1e21_V_per_m2": null}, "Pd2": {"Vzz_1e21_V_per_m2": null}, "As1": {"Vzz_1e21_V_per_m2": -1.81, "asymmetry": 0.93, "Vzz_axis": "towards a neighbouring Pd", "isotope": "75As", "quadrupole_coupling_size_MHz": 13.6, "highest_NQR_line_MHz": 7.73}, "As2": {"Vzz_1e21_V_per_m2": 23.2, "asymmetry": 0.65, "Vzz_axis": "towards a neighbouring As", "isotope": "75As", "quadrupole_coupling_size_MHz": 175, "highest_NQR_line_MHz": 93.2}}}, "structure": {"cell": {"a": 25.554, "b": 4.463, "c": 4.639, "beta": 100.32}, "sites": [["Ba", "2a", 0, 0, 0], ["Ba", "4i", 0.3514, 0, 0.8533], ["Pd", "4i", 0.1, 0, 0.5946], ["Pd", "4i", 0.249, 0, 0.218], ["As", "4i", 0.2007, 0, 0.6842], ["As", "4i", 0.4485, 0, 0.4483]], "relaxed_in": "r²SCAN", "starting_structure": "a calculated one from the Alexandria database"}, "ground_state": {"method": "r²SCAN", "program": "dft", "energy_above_hull_meV_per_atom": 14, "magnetic_order": "none"}, "notes_on_the_results": {"notes": ["In 10²¹ V/m², Vzz comes out as +11.5 (asymmetry 0.21) at Pd1 and +4.18 (asymmetry 0.35) at Pd2. That isn't given as a value, since it's what is left of large parts that cancel, on which our codes have disagreed.", "By Löwdin's projections, As1's p orbital along the axis of Vzz holds 1.23 electrons, and the two across it 1.21 each on average; As2's p orbital along the axis of Vzz holds 0.98 electrons, and the two across it 1.35 each on average. These counts move charge from anions to cations, so they compare only between sites with like neighbours, and to about 0.03 electron. In our tests such counts followed large changes of a gradient, but not always those of about 10%.", "At Ba1 and Ba2, a coarser mesh of k-points may change the gradient by up to a quarter, or by 0.04 × 10²¹ V/m² where it is small.", "Where the asymmetry is near 1, Vzz's sign and axis say little.", "The remaining notes are on the crystal's structure and ground state.", "Another structure of this formula, one built by analogy with a form of Sr₃Pd₄As₄, in space group Pmmm, lies 14 meV per atom below the crystal."]}, "run_times": {"this_property": ["r²SCAN single point with electric field gradients, 2 runs (11 atoms): 18 s (392 k-points) and 28 s (800 k-points) on 16 vCPUs (AMD EPYC).", "r²SCAN single point (11 atoms, 392 k-points): 25 s on 16 vCPUs (AMD EPYC).", "Together these used 19 vCPU-minutes."]}}